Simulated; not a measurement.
{"formula": "Rb3Ce3InS8", "space_group": "R-3m", "property": "magnetic ground state among collinear orders", "method": {"name": "r²SCAN+rVV10", "program": "dft", "known_error": "On compounds of Ce, Yb and the actinides in our tests, it told rightly whether a magnet has a net moment or is an antiferromagnet in 29 of 41, and gave moments to 30 of 43 that have no magnetic order. Its competing phases and elements may have used any of our builds. Put on one zero, their energies agreed within 0.13 meV per atom in nine of ten, but about one magnetic run in fifty ended in another state."}, "notes": ["The moments are spins alone, and a site's is that within a sphere whose radius is about 0.4 of its atom's shortest bond.", "The polarisation is averaged over about 0.1 eV.", "r²SCAN leaves the 4f electron of trivalent Ce at the Fermi level, which can make an insulator a metal. A partly filled 4f shell has several states in r²SCAN, and a calculation can end in one that is up to 0.1 eV per atom above the lowest.", "r²SCAN+rVV10 can give a metal moments that are too large, or that the real one lacks, and can choose the wrong order.", "The moment on Ce is the spin alone, without the orbital moment, which opposes the spin and is usually larger."], "caution": "Some of these results are doubtful; see the notes after them.", "structure": {"cell": {"a": 8.179, "c": 23.177}, "sites": [["Rb", "9d", 0.5, 0, 0.5], ["Ce", "9e", 0.5, 0, 0], ["In", "3a", 0, 0, 0], ["S", "6c", 0, 0, 0.2677], ["S", "18h", 0.1603, 0.8397, 0.063]], "relaxed_in": "r²SCAN+rVV10", "starting_structure": "a calculated one from the Alexandria database"}, "values": {"magnetic_order": "ferrimagnetic", "kind_of_order_is_decided_in_this_method": false, "net_moment_μB_per_formula_unit": 0.67, "magnetisation_T": 0.017, "site_moments_μB": {"Ce": [0.71, -0.71]}, "spin_polarisation_at_fermi_level_percent": 33, "list_of_orders": [{"order": "spins opposed in 2/3 of the Ce–Ce pairs at 4.08 Å, 1/3 at 7.07 Å and 1/3 at 8.10 Å", "energy_meV_per_magnetic_atom": -61}, {"order": "the ground state's order (spins opposed in 2/3 of the Ce–Ce pairs at 4.08 Å, 2/3 at 7.07 Å and 2/3 at 8.10 Å)", "energy_meV_per_magnetic_atom": -61}, {"order": "spins opposed in none of the Ce–Ce pairs at 4.08 Å, none at 7.07 Å and all at 8.10 Å", "energy_meV_per_magnetic_atom": -22}, {"order": "parallel spins", "energy_meV_per_magnetic_atom": 0}]}, "ground_state": {"method": "r²SCAN+rVV10", "program": "dft", "energy_above_hull_meV_per_atom": 55}, "notes_on_the_results": {"notes": ["By their coarse meshes of k-points, the list's energies can be several meV off.", "The magnetic order is undecided, since the lowest states are too close to rank with confidence. One of them has opposed spins and no net moment, and the values are for another. Spins are opposed in 2/3 of the Ce–Ce pairs at 4.09 Å.", "No state is clearly lower than this one, of those found from five collinear starts. The list's distances and energies, per Ce, are from rougher runs with fewer k-points, on the structure relaxed from parallel spins. With the two compared states relaxed and with the full k-points, this state lies 61 meV per Ce below parallel spins. The list leaves out the state without moments, which lies at +254.", "In our runs on such 4f spins, the parallel order and the best opposed one mostly lie within a few meV, so a difference this large probably comes from another filling of the 4f orbitals. So the order is in doubt.", "The ground state's Fermi level lies less than 0.1 eV above a gap of about 1.2 eV, with 2 electrons between them for every 15 atoms, and less than 0.1 eV below a gap of about 0.5 eV, with 1 hole between them for every 15 atoms. It isn't a half-metal: the minority spin has a gap of 0.59 eV, but the bands that touch have opposite spins."]}}